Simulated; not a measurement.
{"formula": "Zn2InGa6", "space_group": "C2/m", "property": "optical response and colour of a metal", "method": {"name": "r²SCAN", "program": "dft", "known_error": "In our tests on 21 metals, its reflectance near 633 nm missed the measured one by 4 percentage points in the median, but by 19 to 28 in copper, TiN and AuAl₂, and in an earlier test by 38 in VN."}, "notes": ["The spectrum is that of independent particles, without local fields or spin–orbit coupling. The free electrons' damping isn't calculated, but taken as 0.1 eV. The transitions between bands are smeared by 0.1 eV, and their lifetimes, which would smooth peaks and dips, are left out.", "A reflectance is a flat surface's at normal incidence, and the colour is that of its mirror reflection in daylight. They and ε are means over polarisations. The film is free-standing and has that mean ε, and the sunlight is AM1.5G. The sphere is far smaller than the wavelength, and a value for a range is a mean over photon energy.", "The lowest plasmon is taken as the first energy at which ε₁ rises through zero with an ε₂ under 2, or under 5 if that zero is sharp. The strongest peak of energy loss can lie far higher. Over 8 eV ε₁ often grazes zero, so the plasmon can be many eV wide, and another zero could have counted. Its energy hasn't been tested against measurement."], "structure": {"cell": {"a": 5.404, "b": 11.29, "c": 5.806, "beta": 106.08}, "sites": [["Zn", "4g", 0, 0.1097, 0], ["In", "2c", 0, 0, 0.5], ["Ga", "4i", 0.4497, 0, 0.223], ["Ga", "8j", 0.0735, 0.2815, 0.2916]], "relaxed_in": "r²SCAN", "starting_structure": "a calculated one from the Alexandria database"}, "values": {"unscreened_plasma_energy_of_free_electrons_eV": 7.68, "least_unscreened_plasma_energy_over_polarisations_eV": 6.03, "polarisation_of_plasmon_and_onset": "in the direction in which the crystal conducts best", "lowest_plasmon_eV": 12.93, "interband_onset_eV": null, "reflectance_percent": {"450 nm": 85, "550 nm": 85, "633 nm": 85, "650 nm": 85}, "permittivity_at_633_nm": {"ε1": -43, "ε2": 31}, "interband_ε2": {"0.5 eV": 137, "0.75 eV": 110, "1 eV": 80, "1.25 eV": 68, "1.5 eV": 62, "2 eV": 28, "3 eV": 9.2, "5 eV": 2.1}, "plasmonic_quality_−ε1/ε2_at_633_nm": 1.4, "colour_CIELAB": {"L*": 94, "a*": 0, "b*": 0, "C*": 0}, "sunlight_absorbed_by_an_opaque_piece_percent": 16, "daylight_through_a_10_nm_film_percent": 10, "width_of_hyperbolic_range_eV": 0.0, "absorption_of_a_small_sphere_in_water_um2_per_um3": {"400 to 700 nm": 4.6, "700 to 1350 nm": 1.4}, "mean_interband_ε2_from_800_to_2500_nm": 88}, "ground_state": {"method": "r²SCAN", "program": "dft", "energy_above_hull_meV_per_atom": 107, "magnetic_order": "none"}, "notes_on_the_results": {"notes": ["The free electrons' plasma energy is 7.68 eV (8.8 at 21° from a, 7.9 at 37° from c and 6.0 along b). The plasmon is given for light polarised in the direction in which the crystal conducts best. With the transitions between bands, the lowest plasmon lies at 12.93 eV, where that polarisation's ε₁ rises through zero and ε₂, with the free electrons' part, is 0.23.", "For light polarised in the direction in which the crystal conducts best, the ε₂ of the transitions between bands is already over 1 at 0.3 eV, the lowest energy that is looked at, so no onset is given. A clear window, in which it stays under 1 just above the plasmon, is looked for only where the plasmon lies under 5 eV.", "The absorption of a small sphere of it in water has no strong, clear peak between 0.5 and 5 eV, but rises to 59 μm² per μm³ by 5 eV. The sphere's plasmon needs ε₁ near −3.5 and a small ε₂."]}, "run_times": {"this_property": ["r²SCAN single point with independent-particle optics (9 atoms, 384 k-points, 96-point k-mesh for the optics, 111 bands, k·p interpolation between the k-points): 4.5 min on 4 vCPUs (Intel Xeon)."]}}